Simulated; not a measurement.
{"formula": "GdY3O6", "space_group": "C2", "property": "electric field gradients and quadrupole couplings", "method": {"name": "r²SCAN", "program": "dft", "known_error": "In our tests on 74 crystals, none a known magnet or with a U, 83 quadrupole couplings lay typically 10% from the measured ones, but small ones can be far off, and in four salts with nearly degenerate d orbitals Fe's Mössbauer splittings were mostly 1.6 to 3 times too large."}, "notes": ["The gradients are for atoms at rest. Vzz is the tensor's principal value of largest size. A coupling is the size of eQVzz/h, for the isotope's tabulated quadrupole moment Q (Stone, IAEA, INDC(NDS)-0833, 2021). A site's number counts its element's sites in the structure's order.", "Spin–orbit coupling is left out, which can move the gradients at and beside Gd. In our tests it moved some heavy elements' by next to nothing, and Bi's in Bi₂Se₃ by over half.", "The gradient at Gd1, Gd2 and Gd3 is less sure than the known error says: in our tests on three metals, Gd's was 0.4 to 1.6 times the measured one.", "The gradients are those of the magnetic state, whose order, uneven filling of the orbitals or slight distortion can give a site a gradient or an asymmetry that the structure's symmetry forbids. Where it makes a site's atoms differ, the largest is given. An NQR line leaves out the hyperfine field of that order, which would split it.", "The remaining notes are on the crystal's structure and ground state.", "The gap in r²SCAN is typically 20 to 30% too narrow, by our tests.", "r²SCAN can choose the wrong magnetic order, or give one to a crystal that really has none."], "caution": "The crystal's structure or ground state is in some doubt; see the notes after the results.", "values": {"sites": {"Gd1": {"Vzz_1e21_V_per_m2": -14.4, "asymmetry": 0.43, "isotope": "155Gd", "quadrupole_coupling_size_MHz": 443, "highest_NQR_line_MHz": 228}, "Gd2": {"Vzz_1e21_V_per_m2": -14.6, "asymmetry": 0.44, "isotope": "155Gd", "quadrupole_coupling_size_MHz": 448, "highest_NQR_line_MHz": 231}, "Gd3": {"Vzz_1e21_V_per_m2": -13.9, "asymmetry": 0.6, "isotope": "155Gd", "quadrupole_coupling_size_MHz": 427, "highest_NQR_line_MHz": 226}, "Y1": {"Vzz_1e21_V_per_m2": -6.86, "asymmetry": 0.46}, "Y2": {"Vzz_1e21_V_per_m2": -6.91, "asymmetry": 0.48}, "Y3": {"Vzz_1e21_V_per_m2": -5.91, "asymmetry": 0.46}, "Y4": {"Vzz_1e21_V_per_m2": 12.1, "asymmetry": 0.07}, "Y5": {"Vzz_1e21_V_per_m2": 12.0, "asymmetry": 0.07}, "Y6": {"Vzz_1e21_V_per_m2": -6.21, "asymmetry": 0.59}, "Y7": {"Vzz_1e21_V_per_m2": -6.31, "asymmetry": 0.41}, "O1": {"Vzz_1e21_V_per_m2": 1.32, "asymmetry": 0.57, "Vzz_axis": "at 78° to its shortest bond (to Y)", "isotope": "17O", "quadrupole_coupling_size_MHz": 0.816, "highest_NQR_line_MHz": 0.232}, "O2": {"Vzz_1e21_V_per_m2": 1.29, "asymmetry": 0.66, "Vzz_axis": "at 29° to its shortest bond (to Y)", "isotope": "17O", "quadrupole_coupling_size_MHz": 0.799, "highest_NQR_line_MHz": 0.224}, "O3": {"Vzz_1e21_V_per_m2": 1.34, "asymmetry": 0.46, "Vzz_axis": "at 76° to its shortest bond (to Y)", "isotope": "17O", "quadrupole_coupling_size_MHz": 0.827, "highest_NQR_line_MHz": 0.239}, "O4": {"Vzz_1e21_V_per_m2": 1.31, "asymmetry": 0.53, "Vzz_axis": "at 51° to its shortest bond (to Y)", "isotope": "17O", "quadrupole_coupling_size_MHz": 0.811, "highest_NQR_line_MHz": 0.232}, "O5": {"Vzz_1e21_V_per_m2": 1.5, "asymmetry": 0.45, "Vzz_axis": "at 79° to its shortest bond (to Y)", "isotope": "17O", "quadrupole_coupling_size_MHz": 0.929, "highest_NQR_line_MHz": 0.269}, "O6": {"Vzz_1e21_V_per_m2": 1.46, "asymmetry": 0.45, "Vzz_axis": "at 78° to its shortest bond (to Y)", "isotope": "17O", "quadrupole_coupling_size_MHz": 0.903, "highest_NQR_line_MHz": 0.261}, "O7": {"Vzz_1e21_V_per_m2": 1.44, "asymmetry": 0.45, "Vzz_axis": "at 30° to its shortest bond (to Y)", "isotope": "17O", "quadrupole_coupling_size_MHz": 0.892, "highest_NQR_line_MHz": 0.258}, "O8": {"Vzz_1e21_V_per_m2": 1.4, "asymmetry": 0.45, "Vzz_axis": "at 30° to its shortest bond (to Y)", "isotope": "17O", "quadrupole_coupling_size_MHz": 0.867, "highest_NQR_line_MHz": 0.251}, "O9": {"Vzz_1e21_V_per_m2": 1.4, "asymmetry": 0.59, "Vzz_axis": "at 78° to its shortest bond (to Y)", "isotope": "17O", "quadrupole_coupling_size_MHz": 0.867, "highest_NQR_line_MHz": 0.245}, "O10": {"Vzz_1e21_V_per_m2": 1.35, "asymmetry": 0.45, "Vzz_axis": "at 77° to its shortest bond (to Y)", "isotope": "17O", "quadrupole_coupling_size_MHz": 0.833, "highest_NQR_line_MHz": 0.241}, "O11": {"Vzz_1e21_V_per_m2": 1.46, "asymmetry": 0.59, "Vzz_axis": "at 79° to its shortest bond (to Y)", "isotope": "17O", "quadrupole_coupling_size_MHz": 0.902, "highest_NQR_line_MHz": 0.256}, "O12": {"Vzz_1e21_V_per_m2": 1.4, "asymmetry": 0.45, "Vzz_axis": "at 78° to its shortest bond (to Y)", "isotope": "17O", "quadrupole_coupling_size_MHz": 0.865, "highest_NQR_line_MHz": 0.25}}}, "structure": {"cell": {"a": 15.073, "b": 10.658, "c": 10.653, "beta": 134.97}, "sites": [["Gd", "2a", 0, 0, 0], ["Gd", "2a", 0, 0.4985, 0], ["Gd", "4c", 0.0322, 0.7174, 0.7814], ["Y", "2b", 0, 0.4344, 0.5], ["Y", "2b", 0, 0.9358, 0.5], ["Y", "4c", 0.0329, 0.2174, 0.2837], ["Y", "4c", 0.2478, 0.2166, 0.7483], ["Y", "4c", 0.2498, 0.218, 0.2498], ["Y", "4c", 0.2496, 0.4673, 0.9665], ["Y", "4c", 0.2496, 0.9673, 0.5318], ["O", "4c", 0.1084, 0.0876, 0.5098], ["O", "4c", 0.1103, 0.3457, 0.2104], ["O", "4c", 0.1109, 0.5866, 0.707], ["O", "4c", 0.1127, 0.8467, 0.0149], ["O", "4c", 0.1189, 0.3163, 0.7594], ["O", "4c", 0.1211, 0.1202, 0.9787], ["O", "4c", 0.121, 0.8177, 0.4821], ["O", "4c", 0.1232, 0.6188, 0.264], ["O", "4c", 0.1518, 0.3579, 0.5221], ["O", "4c", 0.1528, 0.0782, 0.2837], ["O", "4c", 0.1523, 0.8598, 0.7815], ["O", "4c", 0.1534, 0.5764, 0.0231]], "relaxed_in": "r²SCAN", "starting_structure": "a guess, made by putting other elements into another crystal's structure, and relaxing or resizing it with learned potentials"}, "ground_state": {"method": "r²SCAN", "program": "dft", "energy_above_hull_meV_per_atom": 1, "magnetic_order": "ferrimagnetic", "kind_of_order_is_decided_in_this_method": false}, "notes_on_the_results": {"notes": ["By Löwdin's projections, O11's p orbital along the axis of Vzz holds 1.66 electrons, and the two across it 1.68 each on average; O5's p orbital along the axis of Vzz holds 1.67 electrons, and the two across it 1.69 each on average; O6's p orbital along the axis of Vzz holds 1.66 electrons, and the two across it 1.68 each on average. These counts move charge from anions to cations, so they compare only between sites with like neighbours, and to about 0.03 electron. In our tests an imbalance of under 0.2 electron followed the gradient poorly.", "The remaining notes are on the crystal's structure and ground state.", "The magnetic order is undecided, since the lowest states are too close to rank with confidence. Its opposed Gd moments are equal, as in an antiferromagnet, and it counts as ferrimagnetic only because no symmetry relates their sites."]}, "run_times": {"this_property": ["r²SCAN single point with electric field gradients (40 atoms, 4×4×4 k-mesh, spin-polarised): 2.0 min on 16 vCPUs (AMD EPYC).", "r²SCAN single point (40 atoms, 4×4×4 k-mesh, spin-polarised): 2.0 min on 16 vCPUs (AMD EPYC).", "Together these used 65 vCPU-minutes."]}}